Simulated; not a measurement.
{"formula": "KBaAsO4", "space_group": "Pnma", "property": "surface energy and band edges", "of": {"face": "(1 0 0)", "termination": "K, with O at 0.22 Å, 2 O at 0.30 Å, As at 0.84 Å and BaO at 2.55 Å beneath it as cut"}, "method": {"name": "r²SCAN on a slab, with HSE06 for the band edges that are marked so", "program": "dft", "known_error": "In our tests on ten faces, ionisation energies were on average 0.4 eV off in HSE06 and 0.8 in r²SCAN, and up to 1.1 and 1.7 too low (MgO), and seven faces' affinities 0.3 and 0.4 eV off on average, and up to 0.9 and 1.2; the surface energy is untested."}, "notes": ["The band edges are the crystal's own, and leave out the face's states in the gap.", "The cut isn't flat, but goes round some atoms.", "The cut breaks 26.4 K–O (3.17 to 3.27 Å) and 9.9 Ba–O (2.68 to 2.79 Å) bonds per nm², for the two new faces together.", "The slab is bare and stoichiometric. A learned potential (PET-OMat) chose its cut and starting positions, from which r²SCAN relaxed it, with its middle held. A reconstruction may have been missed.", "The remaining notes are on the crystal's structure and ground state.", "The gap in r²SCAN is typically 20 to 30% too narrow, by our tests."], "caution": "Some of these results are doubtful; see the notes after them.", "values": {"surface_energy_J_per_m2": 0.6, "ionisation_energy_eV": 6.27, "electron_affinity_eV": 1.32, "ionisation_energy_hse06_eV": 7.11, "electron_affinity_hse06_eV": 1.08, "gap_at_face_eV": 4.06, "filled_surface_states_above_valence_top_eV": 0.76, "empty_surface_states_below_conduction_bottom_eV": 0.14, "tensile_surface_stress_averaged_over_directions_N_per_m": 0.2, "outer_atoms_move_out_from_slab_middle_A": {"K": 0.34}}, "structure": {"cell": {"a": 7.787, "b": 5.875, "c": 10.334}, "sites": [["K", "4c", 0.1635, 0.25, 0.0796], ["Ba", "4c", 0.4947, 0.25, 0.8021], ["As", "4c", 0.229, 0.25, 0.4184], ["O", "4c", 0.0116, 0.25, 0.4224], ["O", "4c", 0.3087, 0.25, 0.5716], ["O", "8d", 0.2022, 0.5131, 0.8413]], "relaxed_in": "r²SCAN", "starting_structure": "a calculated one from the Materials Project", "slab": {"atoms": 84, "thickness_A": 23.4, "surface_cell": {"a": 5.87, "b": 10.33, "gamma": 90.0}}}, "ground_state": {"method": "r²SCAN", "program": "dft", "energy_above_hull_meV_per_atom": 0, "magnetic_order": "none"}, "notes_on_the_results": {"notes": ["The lowest of the face's empty states lies only 1.46 eV under the vacuum level, and so may reach well outside the face.", "Another cut of this face gives 0.67 J/m²."]}, "run_times": {"this_property": ["The learned potential PET-OMat, first guess at the structure, which DFT may not use (28 atoms): 11 s on 4 vCPUs (Intel Xeon).", "The learned potential PET-OMat, screening and relaxations of candidate slabs, 3 runs (at most 128 atoms): from 80 s (1 face) to 12 min (13 faces) on 16 vCPUs (Intel Xeon), summing to 21 min.", "r²SCAN relaxation in a fixed cell (112 atoms, 4 k-points, cell with vacuum, 6 steps): 6 s on one H100 GPU.", "r²SCAN relaxation in a fixed cell, 6 runs (cell with vacuum): from 22 s (56 atoms, 6 k-points, 6 steps) to 2.3 min (84 atoms, 6 k-points, 7 steps) on 16 vCPUs, summing to 6.8 min.", "r²SCAN relaxation in a fixed cell (28 atoms, 9 k-points, cell with vacuum, 6 steps): 29 s on 4 vCPUs (AMD EPYC 9R45).", "r²SCAN single point, 6 runs: from 23 s (28 atoms, 6 k-points, cell with vacuum) to 2.2 min (112 atoms, 4 k-points, cell with vacuum) on 4 vCPUs, summing to 5.5 min.", "r²SCAN single point, 9 runs (cell with vacuum): from 14 s (56 atoms, 8 k-points) to 90 s (168 atoms, 4 k-points) on 16 vCPUs, summing to 5.8 min.", "r²SCAN single point with band energies, 4 runs (cell with vacuum): from 68 s (56 atoms, 12 k-points, bands at 22 k-points) to 4.8 min (168 atoms, 4 k-points, bands at 12 k-points) on 16 vCPUs, summing to 8.7 min.", "r²SCAN single point with band energies (28 atoms, 18 k-points, bands at 1 k-point): 13 s on 4 vCPUs (AMD EPYC).", "HSE06 single point with band energies (28 atoms, 18 k-points, bands at 1 k-point): 19 s on 16 vCPUs (AMD EPYC).", "HSE06 single point, 4 runs (cell with vacuum): from 33 s (28 atoms, 6 k-points) to 4.8 min (56 atoms, 6 k-points) on 16 vCPUs, summing to 10 min.", "Together these used 15 vCPU-hours and 6 s of an H100.", "These runs were for 4 cuts of its faces together."]}}